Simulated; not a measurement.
{"formula": "Cs2NaInI6", "space_group": "Fm-3m", "property": "band gap", "method": {"name": "HSE06, without phonons or spin–orbit coupling, but for the values that name the coupling", "program": "dft", "known_error": "In our tests on 31 oxides and halides of Zn, Cd, Ga, In, Ge, Sn or Sb, HSE06's gap was nearly always narrower than the measured one, by 0.55 eV on average."}, "notes": ["The change that spin–orbit coupling makes to the gap is from HSE06 made self-consistent with it."], "values": {"band_gap_eV": 1.59, "gap_type": "direct", "valence_top_at": "Γ", "conduction_bottom_at": "Γ", "least_direct_gap_eV": 1.59, "band_gap_with_spin_orbit_eV": 1.36, "least_direct_gap_with_spin_orbit_eV": 1.36}, "structure": {"cell": {"a": 11.955}, "sites": [["Cs", "8c", 0.25, 0.25, 0.25], ["Na", "4a", 0, 0, 0], ["In", "4b", 0.5, 0.5, 0.5], ["I", "24e", 0.2572, 0, 0]], "relaxed_in": "r²SCAN+rVV10", "starting_structure": "a calculated one from the Alexandria database"}, "ground_state": {"method": "r²SCAN+rVV10", "program": "dft", "energy_above_hull_meV_per_atom": 26, "band_gap_eV": 1.11, "band_gap_with_spin_orbit_eV": 0.92, "magnetic_order": "none"}, "run_times": {"this_property": ["HSE06 single point, 2 runs (10 atoms): 5 s (2×2×2 k-mesh) and 23 s (4×4×4 k-mesh) on 16 vCPUs (Intel Xeon).", "HSE06+SOC single point (10 atoms, 2×2×2 k-mesh): 37 s on 16 vCPUs (Intel Xeon).", "Together these used 17 vCPU-minutes."]}}